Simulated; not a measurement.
{"formula": "LaCr2Al20", "space_group": "Fd-3m", "property": "surface energy and work function", "of": {"face": "(1 1 1)", "terminations": ["La, with 3 Al at 0.57 Å beneath it as cut", "3 Al, with 3 Al at 0.23 Å and 6 Al at 0.96 Å beneath it as cut"]}, "method": {"name": "r²SCAN on a slab", "program": "dft", "known_error": "In our r²SCAN tests on four faces of Fe and Ni, work functions were 0.25 to 1.0 eV too low, and Fe's mean surface energy matched measurement; other magnets' are untested."}, "notes": ["The slab was started in the crystal's magnetic order, and no other was tried at the face.", "The surface stress is rough: in our test on one face of a metal, it went from 0.8 to 1.9 N/m with the mesh and the thickness.", "The moments are sizes, for each element's outermost atoms, however deep those lie. Each is within a sphere whose radius is about 0.4 of its atom's shortest bond, so a change in that bond at the face changes the value by that alone.", "The cut breaks 33.2 Al–Al (2.71 to 3.11 Å), 11.1 La–Al (3.13 to 3.23 Å) and 3.3 Cr–Al (2.56 Å) bonds per nm², for the two new faces together.", "The slab's two sides differ, so its energy and stress are their means, and any pair of numbers is in the order of the terminations.", "The slab is bare and stoichiometric. A learned potential (PET-OMat) chose its cut and starting positions, from which r²SCAN relaxed it, with its middle held. A reconstruction may have been missed, and no other thickness was tried.", "The remaining notes are on the crystal's structure and ground state.", "r²SCAN puts the magnetic metals Cr, Fe and Co too low in energy beside many of their compounds, so one that has been made can seem unstable, most of all where that element is among its competing phases.", "r²SCAN can give a metal moments that are too large, or that the real one lacks, and can choose the wrong order."], "structure": {"origin_choice": 2, "cell": {"a": 14.443}, "sites": [["La", "8a", 0.125, 0.125, 0.125], ["Cr", "16d", 0.5, 0.5, 0.5], ["Al", "16c", 0, 0, 0], ["Al", "48f", 0.4894, 0.125, 0.125], ["Al", "96g", 0.0579, 0.0579, 0.3277]], "relaxed_in": "r²SCAN", "starting_structure": "a measured one from the Crystallography Open Database", "slab": {"atoms": 92, "thickness_A": 16.7, "surface_cell": {"a": 10.21, "b": 10.21, "gamma": 120.0}}}, "values": {"mean_surface_energy_J_per_m2": 1.01, "work_function_eV": [3.58, 4.41], "mean_tensile_surface_stress_averaged_over_directions_N_per_m": 2.1, "outer_atoms_move_out_from_slab_middle_A": [{"La": -0.03}, {"Al": -0.01}], "moment_within_spheres_of_topmost_atoms_μB": [{"Cr": 3.01}, {"Cr": 1.69}], "their_moment_within_spheres_in_the_crystal_μB": [{"Cr": 1.76}, {"Cr": 1.76}]}, "ground_state": {"method": "r²SCAN", "program": "dft", "energy_above_hull_meV_per_atom": 4, "magnetic_order": "ferromagnetic"}, "notes_on_the_results": {"notes": ["Another cut of this face gives 1.02 J/m², as the mean of its two sides."]}, "run_times": {"this_property": ["The learned potential PET-OMat, first guess at the structure, which DFT may not use (46 atoms): 13 s on 4 vCPUs (AMD EPYC).", "The learned potential PET-OMat, screening and relaxations of candidate slabs, 4 runs: from 52 s (at most 96 atoms, 1 face) to 4.7 min (at most 200 atoms, 4 faces) on 16 vCPUs (Intel Xeon), summing to 7.9 min.", "r²SCAN relaxation in a fixed cell, 6 runs (92 atoms, spin-polarised, cell with vacuum): from 1.8 min (16 k-points, 5 steps) to 6.1 min (16 k-points, 8 steps) on 16 vCPUs, summing to 22 min.", "r²SCAN single point, 9 runs (spin-polarised): from 1.9 min (92 atoms, 36 k-points, cell with vacuum) to 5.3 min (92 atoms, 24 k-points, cell with vacuum) on 16 vCPUs (AMD EPYC), summing to 27 min.", "Together these used 15 vCPU-hours.", "These runs were for 6 cuts of its faces together."]}}